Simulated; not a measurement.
{"series": "Ions by the loss of F from MFBr3, in the gas", "what_changes": "the central atom, M", "about": "These values are gathered from the members' own records, and the series may have further members that aren't given here. A pair of members is compared in the methods that have both. The methods disagree on it if two put it in opposite orders, each by more than any stated margin, and it's otherwise too close to tell if one is within that margin. Signs are counted likewise. A percentage is null where the mean size is within the margin. Agreement between methods doesn't show that they're right.", "quantities": [{"quantity": "the threshold at 0 K of dissociative attachment, with the electron on what is lost, in eV", "methods_and_checks": ["A threshold is the least energy that an electron has to bring for the parts at rest, with no barrier or resonance calculated, and a negative one means that the step gives out energy. Single points in PySCF, in a triple-zeta basis with diffuse functions (quadruple zeta for CCSD(T)), on ωB97X-D3(BJ) structures, with a shared spin–orbit shift and, unless the value is vertical, zero-point energy. A member may never have been made. Each ion has the lowest form that any start reached. Other isomers weren't searched for, and may lie lower. Thresholds of attachment aren't checked against measurements."], "members": [{"member": "e⁻ + CFBr3 → CBr3 + F⁻", "ωB97M-V": 1.15, "PBE0-D3(BJ)": 1.05, "r²SCAN-D4": 1.03, "B2GP-PLYP-D3(BJ)": 0.97, "CCSD(T)": 1.06}, {"member": "e⁻ + SiFBr3 → SiBr3 + F⁻", "ωB97M-V": 3.09, "PBE0-D3(BJ)": 2.9, "r²SCAN-D4": 2.93, "B2GP-PLYP-D3(BJ)": 2.96, "CCSD(T)": 3.11}, {"member": "e⁻ + GeFBr3 → GeBr3 + F⁻", "ωB97M-V": 1.59, "PBE0-D3(BJ)": 1.53, "r²SCAN-D4": 1.56, "B2GP-PLYP-D3(BJ)": 1.57, "CCSD(T)": 1.71}, {"member": "e⁻ + SnFBr3 → SnBr3 + F⁻", "ωB97M-V": 1.2, "PBE0-D3(BJ)": 1.13, "r²SCAN-D4": 1.17, "B2GP-PLYP-D3(BJ)": 1.11, "CCSD(T)": 1.29}], "agreement": {"margin": 0.05, "all methods": {"on_each_member's_sign": {"agree": 4, "disagree": 0}, "on_each_pair's_order": {"agree": 5, "disagree": 0, "too_close_to_tell": 1}}, "PBE0-D3(BJ) against ωB97M-V": {"on_each_member's_sign": {"agree": 4, "disagree": 0}, "on_each_pair's_order": {"agree": 5, "disagree": 0, "too_close_to_tell": 1}, "mean_difference": -0.105, "mean_absolute_difference_as_percent_of_the_mean_size": 6.0, "mean_absolute_difference_in_changes_between_members_as_percent_of_their_mean_size": 6.8}, "r²SCAN-D4 against ωB97M-V": {"on_each_member's_sign": {"agree": 4, "disagree": 0}, "on_each_pair's_order": {"agree": 5, "disagree": 0, "too_close_to_tell": 1}, "mean_difference": -0.085, "mean_absolute_difference_as_percent_of_the_mean_size": 4.8, "mean_absolute_difference_in_changes_between_members_as_percent_of_their_mean_size": 7.7}, "B2GP-PLYP-D3(BJ) against ωB97M-V": {"on_each_member's_sign": {"agree": 4, "disagree": 0}, "on_each_pair's_order": {"agree": 5, "disagree": 0, "too_close_to_tell": 1}, "mean_difference": -0.105, "mean_absolute_difference_as_percent_of_the_mean_size": 6.0, "mean_absolute_difference_in_changes_between_members_as_percent_of_their_mean_size": 8.4}, "CCSD(T) against ωB97M-V": {"on_each_member's_sign": {"agree": 4, "disagree": 0}, "on_each_pair's_order": {"agree": 5, "disagree": 0, "too_close_to_tell": 1}, "mean_difference": 0.035, "mean_absolute_difference_as_percent_of_the_mean_size": 4.6, "mean_absolute_difference_in_changes_between_members_as_percent_of_their_mean_size": 11.3}}}, {"quantity": "the threshold at 0 K of dissociative ionisation, in eV", "methods_and_checks": ["A threshold is the least energy that an electron has to bring for the parts at rest, with no barrier or resonance calculated, and a negative one means that the step gives out energy. Single points in PySCF, in a triple-zeta basis with diffuse functions (quadruple zeta for CCSD(T)), on ωB97X-D3(BJ) structures, with a shared spin–orbit shift and, unless the value is vertical, zero-point energy. A member may never have been made. Each ion has the lowest form that any start reached. Other isomers weren't searched for, and may lie lower. The check that follows covers only the members that are marked as within it. On 16 measured thresholds of dissociative ionisation (of halomethanes, three hydrides and three carbonyls), ωB97M-V is off by a mean of 0.25 eV (2.1%), which passes the limit of 3% that was set beforehand, as do its trends."], "members": [{"member": "e⁻ + CFBr3 → CBr3⁺ + F + 2 e⁻", "note": "It's within the check.", "ωB97M-V": 12.27, "PBE0-D3(BJ)": 12.1, "r²SCAN-D4": 12.1, "B2GP-PLYP-D3(BJ)": 12.06, "CCSD(T)": 12.23}, {"member": "e⁻ + SiFBr3 → SiBr3⁺ + F + 2 e⁻", "ωB97M-V": 13.96, "PBE0-D3(BJ)": 13.8, "r²SCAN-D4": 13.93, "B2GP-PLYP-D3(BJ)": 13.88, "CCSD(T)": 14.03}, {"member": "e⁻ + GeFBr3 → GeBr3⁺ + F + 2 e⁻", "ωB97M-V": 13.05, "PBE0-D3(BJ)": 12.89, "r²SCAN-D4": 13.04, "B2GP-PLYP-D3(BJ)": 12.99, "CCSD(T)": 13.12}, {"member": "e⁻ + SnFBr3 → SnBr3⁺ + F + 2 e⁻", "ωB97M-V": 12.79, "PBE0-D3(BJ)": 12.61, "r²SCAN-D4": 12.8, "B2GP-PLYP-D3(BJ)": 12.69, "CCSD(T)": 12.85}], "agreement": {"margin": 0.05, "all methods": {"on_each_member's_sign": {"agree": 4, "disagree": 0}, "on_each_pair's_order": {"agree": 6, "disagree": 0}}, "PBE0-D3(BJ) against ωB97M-V": {"on_each_member's_sign": {"agree": 4, "disagree": 0}, "on_each_pair's_order": {"agree": 6, "disagree": 0}, "mean_difference": -0.167, "mean_absolute_difference_as_percent_of_the_mean_size": 1.3, "mean_absolute_difference_in_changes_between_members_as_percent_of_their_mean_size": 1.3}, "r²SCAN-D4 against ωB97M-V": {"on_each_member's_sign": {"agree": 4, "disagree": 0}, "on_each_pair's_order": {"agree": 6, "disagree": 0}, "mean_difference": -0.05, "mean_absolute_difference_as_percent_of_the_mean_size": 0.4, "mean_absolute_difference_in_changes_between_members_as_percent_of_their_mean_size": 10.5}, "B2GP-PLYP-D3(BJ) against ωB97M-V": {"on_each_member's_sign": {"agree": 4, "disagree": 0}, "on_each_pair's_order": {"agree": 6, "disagree": 0}, "mean_difference": -0.112, "mean_absolute_difference_as_percent_of_the_mean_size": 0.9, "mean_absolute_difference_in_changes_between_members_as_percent_of_their_mean_size": 8.8}, "CCSD(T) against ωB97M-V": {"on_each_member's_sign": {"agree": 4, "disagree": 0}, "on_each_pair's_order": {"agree": 6, "disagree": 0}, "mean_difference": 0.04, "mean_absolute_difference_as_percent_of_the_mean_size": 0.5, "mean_absolute_difference_in_changes_between_members_as_percent_of_their_mean_size": 6.4}}}, {"quantity": "the threshold at 0 K of dissociative attachment, with the electron on what remains, in eV", "methods_and_checks": ["A threshold is the least energy that an electron has to bring for the parts at rest, with no barrier or resonance calculated, and a negative one means that the step gives out energy. Single points in PySCF, in a triple-zeta basis with diffuse functions (quadruple zeta for CCSD(T)), on ωB97X-D3(BJ) structures, with a shared spin–orbit shift and, unless the value is vertical, zero-point energy. A member may never have been made. Each ion has the lowest form that any start reached. Other isomers weren't searched for, and may lie lower. Thresholds of attachment aren't checked against measurements."], "members": [{"member": "e⁻ + CFBr3 → CBr3⁻ + F", "ωB97M-V": 2.2, "PBE0-D3(BJ)": 2.11, "r²SCAN-D4": 2.05, "B2GP-PLYP-D3(BJ)": 2.06, "CCSD(T)": 2.02}, {"member": "e⁻ + SiFBr3 → SiBr3⁻ + F", "ωB97M-V": 3.22, "PBE0-D3(BJ)": 3.13, "r²SCAN-D4": 3.32, "B2GP-PLYP-D3(BJ)": 3.27, "CCSD(T)": 3.33}, {"member": "e⁻ + GeFBr3 → GeBr3⁻ + F", "ωB97M-V": 1.06, "PBE0-D3(BJ)": 1.01, "r²SCAN-D4": 1.13, "B2GP-PLYP-D3(BJ)": 1.13, "CCSD(T)": 1.19}, {"member": "e⁻ + SnFBr3 → SnBr3⁻ + F", "ωB97M-V": 0.52, "PBE0-D3(BJ)": 0.43, "r²SCAN-D4": 0.56, "B2GP-PLYP-D3(BJ)": 0.42, "CCSD(T)": 0.56}], "agreement": {"margin": 0.05, "all methods": {"on_each_member's_sign": {"agree": 4, "disagree": 0}, "on_each_pair's_order": {"agree": 6, "disagree": 0}}, "PBE0-D3(BJ) against ωB97M-V": {"on_each_member's_sign": {"agree": 4, "disagree": 0}, "on_each_pair's_order": {"agree": 6, "disagree": 0}, "mean_difference": -0.08, "mean_absolute_difference_as_percent_of_the_mean_size": 4.6, "mean_absolute_difference_in_changes_between_members_as_percent_of_their_mean_size": 1.3}, "r²SCAN-D4 against ωB97M-V": {"on_each_member's_sign": {"agree": 4, "disagree": 0}, "on_each_pair's_order": {"agree": 6, "disagree": 0}, "mean_difference": 0.015, "mean_absolute_difference_as_percent_of_the_mean_size": 5.1, "mean_absolute_difference_in_changes_between_members_as_percent_of_their_mean_size": 8.4}, "B2GP-PLYP-D3(BJ) against ωB97M-V": {"on_each_member's_sign": {"agree": 4, "disagree": 0}, "on_each_pair's_order": {"agree": 6, "disagree": 0}, "mean_difference": -0.03, "mean_absolute_difference_as_percent_of_the_mean_size": 5.1, "mean_absolute_difference_in_changes_between_members_as_percent_of_their_mean_size": 8.4}, "CCSD(T) against ωB97M-V": {"on_each_member's_sign": {"agree": 4, "disagree": 0}, "on_each_pair's_order": {"agree": 6, "disagree": 0}, "mean_difference": 0.025, "mean_absolute_difference_as_percent_of_the_mean_size": 6.6, "mean_absolute_difference_in_changes_between_members_as_percent_of_their_mean_size": 10.8}}}]}